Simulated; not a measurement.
{"formula": "BaAlBO4", "space_group": "Cm", "property": "band gap", "method": {"name": "HSE06, without phonons or spin–orbit coupling, but for the values that name the coupling", "program": "dft"}, "notes": ["Coordinates of k are in the reciprocal axes of the conventional cell."], "structure": {"cell": {"a": 8.806, "b": 5.204, "c": 5.036, "beta": 124.73}, "sites": [["Ba", "2a", 0, 0, 0], ["Al", "2a", 0.4825, 0, 0.4853], ["B", "2a", 0.7306, 0, 0.2335], ["O", "2a", 0.5665, 0, 0.2445], ["O", "2a", 0.6664, 0, 0.8917], ["O", "4b", 0.3439, 0.2695, 0.3984]], "relaxed_in": "r²SCAN", "starting_structure": "a calculated one, made by putting other elements into a structure from the Materials Project or the Crystallography Open Database and relaxing it with the learned potential PET-OMat"}, "values": {"band_gap_eV": 6.06, "gap_type": "indirect", "valence_top_at": "zone-boundary point k = (0, 0, 0.5)", "conduction_bottom_at": "Γ", "least_direct_gap_eV": 6.1, "least_direct_gap_at": "Γ", "band_gap_with_spin_orbit_eV": 6.06}, "ground_state": {"method": "r²SCAN", "program": "dft", "energy_above_hull_meV_per_atom": 26, "band_gap_eV": 4.93, "magnetic_order": "none"}, "notes_on_the_results": {"notes": ["Spin–orbit coupling doesn't change the gap in r²SCAN on this structure, and so is taken not to change HSE06's."], "on_the_method": {"known_error": "In our tests on 19 crystals other than halides to which it gave over 6 eV, HSE06 missed the measured gap, mostly an edge of absorption, by 0.65 eV on average, and was usually too narrow."}}, "run_times": {"this_property": ["HSE06 single point with band energies (7 atoms, 60 k-points, bands at 5 k-points): 13 s on 16 vCPUs (AMD EPYC).", "r²SCAN+SOC single point with band energies (7 atoms, 105 k-points, with a search for the band edges over many further k-points): 17 s on 16 vCPUs (AMD EPYC).", "Together these used 8.0 vCPU-minutes.", "Of these, the runs added for a study of the band edges with spin–orbit coupling (methods run: r²SCAN+SOC) used 4.5 vCPU-minutes.", "A calculation may also rest on runs that weren't added for it."]}}